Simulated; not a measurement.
{"material": "amorphous SiO₂/largely crystalline HfO₂ with an oxide layer of 75% Sn and 25% Sr", "family": "dipole layers between amorphous silica and largely crystalline hafnia", "design": {"dopant": "Sr", "codopant": "Sn", "share": 75}, "added_cations_1e14_per_cm2": {"Sn": 5.44, "Sr": 1.81}, "method": "Learned potentials made this structure. NEP89 quenched the two films, and PET-MAD relaxed them, and then, with every mass set to 25 u, melted the middle of the stack at 5000 K, held it at 3200 K for 4.5 ps, cooled it to 1400 K in 9 ps and then to 100 K, and relaxed it. r²SCAN at 500 eV (PAW, Γ point, dipole correction) then relaxed it for up to 12 steps, towards 0.12 eV/Å. Atoms tagged 0 stayed where the potentials put them, and those tagged 2 moved as one body. The undoped stacks' and crystalline oxides' values were calculated beforehand in the DFT code, with the same PAW files. A threshold shift is the vacuum step of a blank, which is the same stack with a layer of HfO₂, less this stack's.", "check_against_measurements": "This method missed its check: for six elements, differences between mean shifts were 0.32 V off, where 0.25 was allowed and predicting no change gives 0.44. That supports a large change's direction, and not its size. The other quantities are unchecked. No measured shift was compared for Sn. Measured with Sr alone, in other stacks: the most negative of five caps of unknown dose (Kirsch et al., Applied Physics Letters, 2008), whose shifts were 0.25 to 0.6 V in size (Sivasubramani et al., VLSI Symposium 2007).", "limits": "There is no silicon channel, gate metal or fixed charge, and the layer was put at the interface by hand. The potentials have no explicit long-range electrostatics. PET-MAD's energies favour large dipoles more than r²SCAN's do, so it probably exaggerates differences between layers. The slab's free faces can set its gap. The melt's height is fixed by an assumed volume for each oxide, which the added thickness mostly repeats.", "note": "This is one small glass. Its step scatters from glass to glass by 0.6 to 1.2 V, depending on the layer, so only the mean of many is a prediction. A state's shares are as the DFT code divides it among the atoms, and another division would give other shares.", "zero_of_the_shifts": "The blank only adds HfO₂ to HfO₂, which should shift nothing, yet its vacuum step lies 0.26 ± 0.05 V from that of the stack with no layer, for an unknown cause. So the zero of these shifts is unsure by about that much, and those from the blank were mostly more negative than the measured ones.", "threshold_shift_of_all_cells_V": {"mean": -0.288, "standard_error": 0.073, "cells": 123, "mean_from_the_stack_with_no_layer": -0.022}, "r2SCAN": {"vacuum_step_hafnia_less_silica_eV": -0.422, "slab_gap_eV": 2.106, "highest_filled_state_shares": {"O": 0.95, "Si": 0.01, "Hf": 0.03, "Sn": 0.0, "Sr": 0.01}, "lowest_empty_state_shares": {"O": 0.59, "Si": 0.04, "Hf": 0.02, "Sn": 0.34, "Sr": 0.01}, "threshold_shift_V": -1.253, "largest_force_left_eV_per_angstrom": 0.111, "dopants": {"Sn": {"effective_coordination_number": 4.89, "oxygen_bond_angstrom": 2.024, "share_of_its_oxygens_on_Si": 0.45, "share_of_its_oxygens_on_Hf": 0.41}, "Sr": {"effective_coordination_number": 5.0, "oxygen_bond_angstrom": 2.528, "share_of_its_oxygens_on_Si": 0.4, "share_of_its_oxygens_on_Hf": 0.6}}, "Si_O_Si_bridges": 42, "oxygens_on_one_Si": 12, "O_O_bonds": 0}, "structure_from_the_learned_potentials": {"cell_angstrom": [10.5, 10.5, 30.0], "elements": "O O O Si O O O Si Si Si O O O O Si O O O O O O O O O O Si Si O O O Si Si O Si O O Si O O O Si Si Si O Si O O Si O O O O O O O O Si O Si O O Si Si O Si O Si Si O Si O O O Hf O O Hf O O Hf O O O Hf O O Hf Hf Hf O O Hf Hf O O O Hf Hf O O O O O O O Hf O Hf Hf Hf O O O O O O O Hf O O Hf O O Hf O Hf O O O Hf Hf O Hf O O O O O O O O Hf Hf O O Sn O Sr O Sr O Sn O Sn O O O O O O Sn O Sn O O Sn", "tags": "1001110110101101100000101001101011100010000010100111001000101100001101112212211111121222211122112122221221111212122211112211211111112121122221211111111111111111111111", "positions_angstrom": [[0.746, 4.905, 11.759], [8.244, 7.063, 5.436], [1.873, 1.411, 7.255], [2.868, 1.798, 13.067], [1.776, 2.972, 13.004], [2.37, 6.505, 10.48], [1.326, 9.439, 7.524], [7.661, 6.678, 11.188], [9.6, 2.512, 9.854], [7.905, 9.722, 8.731], [9.428, 8.694, 13.722], [9.821, 8.393, 6.714], [3.929, 5.014, 19.636], [2.55, 0.842, 11.81], [4.308, 3.884, 6.644], [0.653, 7.234, 12.611], [5.173, 3.64, 10.703], [9.495, 9.501, 9.061], [7.973, 9.884, 5.52], [5.726, 4.216, 5.921], [7.394, 2.097, 5.788], [3.8, 10.243, 7.749], [9.087, 6.627, 17.229], [7.485, 3.846, 7.837], [7.671, 6.008, 9.707], [7.238, 3.66, 6.224], [0.405, 1.994, 7.004], [0.539, 9.556, 11.703], [0.417, 9.411, 17.034], [1.698, 5.361, 7.991], [9.323, 3.873, 16.275], [2.68, 9.256, 8.372], [2.612, 3.701, 10.449], [2.128, 9.819, 11.469], [8.4, 1.603, 10.414], [7.784, 0.582, 7.85], [1.443, 4.853, 6.46], [3.001, 4.612, 5.95], [4.302, 2.491, 12.951], [8.394, 4.509, 5.446], [8.338, 4.94, 8.695], [3.43, 1.327, 7.645], [1.965, 6.646, 8.93], [0.536, 7.417, 8.987], [1.373, 3.458, 11.479], [4.382, 4.26, 8.248], [9.214, 4.068, 9.739], [0.031, 8.687, 8.117], [7.431, 8.528, 7.693], [2.454, 9.606, 9.924], [3.012, 6.043, 12.844], [6.076, 7.072, 11.283], [0.649, 3.451, 6.368], [0.347, 5.81, 5.657], [8.833, 7.859, 11.262], [4.195, 2.248, 6.557], [9.213, 5.822, 5.972], [9.158, 5.789, 7.599], [5.575, 2.708, 11.983], [9.852, 1.128, 6.124], [3.188, 8.961, 12.422], [10.024, 8.385, 12.259], [8.248, 0.815, 6.296], [3.086, 7.684, 8.311], [8.273, 8.459, 6.277], [10.147, 2.132, 8.4], [1.684, 6.2, 11.929], [3.99, 3.42, 9.611], [3.798, 1.894, 9.117], [7.388, 0.563, 11.142], [0.314, 2.407, 10.916], [6.752, 3.305, 12.88], [9.279, 0.977, 22.288], [5.355, 9.814, 22.989], [1.577, 4.435, 18.516], [4.081, 2.671, 24.187], [5.554, 6.134, 22.676], [3.423, 7.675, 18.799], [9.629, 7.75, 21.88], [2.294, 4.146, 20.477], [0.986, 2.529, 20.832], [7.233, 6.886, 21.626], [5.849, 0.18, 14.801], [2.975, 7.697, 23.933], [0.838, 9.866, 20.349], [1.187, 4.347, 22.494], [5.448, 2.601, 22.646], [7.909, 0.934, 23.825], [0.517, 6.343, 22.476], [5.656, 9.531, 20.768], [5.601, 8.682, 13.408], [4.753, 9.187, 19.03], [2.735, 4.35, 23.796], [3.536, 9.652, 24.382], [9.044, 3.855, 21.993], [3.803, 3.937, 17.142], [0.116, 2.545, 22.753], [7.134, 0.661, 20.147], [6.154, 8.083, 23.478], [7.003, 5.922, 24.174], [3.941, 4.254, 22.151], [6.469, 4.32, 22.27], [2.843, 0.918, 14.432], [8.869, 9.455, 23.787], [1.28, 8.292, 23.024], [10.423, 5.716, 18.557], [7.322, 7.842, 15.278], [1.424, 8.589, 18.592], [7.704, 3.83, 20.354], [8.13, 7.556, 23.348], [5.462, 9.216, 17.066], [9.277, 2.604, 24.306], [1.028, 5.835, 20.536], [1.604, 2.68, 24.359], [1.705, 6.106, 24.238], [1.259, 0.688, 22.818], [1.466, 6.789, 17.499], [8.353, 7.796, 20.115], [5.962, 2.347, 16.835], [8.248, 0.03, 15.694], [10.366, 9.784, 22.225], [4.008, 7.724, 22.275], [8.43, 9.678, 20.741], [5.431, 7.609, 15.75], [6.292, 10.491, 24.564], [7.351, 5.891, 17.816], [6.468, 4.356, 18.785], [8.449, 2.15, 19.902], [9.637, 2.294, 16.02], [3.308, 5.716, 17.958], [1.74, 1.08, 19.647], [7.901, 4.552, 15.615], [8.041, 4.248, 23.672], [5.552, 0.692, 18.742], [6.572, 0.873, 22.26], [8.595, 5.664, 19.697], [3.244, 2.43, 19.531], [6.802, 2.687, 24.155], [9.433, 5.98, 23.684], [3.958, 0.875, 22.311], [4.16, 5.962, 24.196], [5.001, 2.947, 18.502], [2.834, 1.07, 23.957], [5.44, 6.027, 14.137], [0.121, 4.706, 15.799], [4.106, 9.87, 14.169], [2.942, 10.125, 18.808], [1.757, 2.945, 16.332], [7.073, 9.858, 10.084], [0.016, 7.263, 15.463], [0.727, 1.438, 18.029], [6.504, 0.485, 16.794], [6.829, 7.57, 18.826], [9.685, 0.525, 17.098], [8.099, 5.785, 12.481], [8.03, 0.202, 18.195], [5.317, 6.199, 17.062], [3.601, 8.249, 15.144], [7.991, 0.029, 12.509], [5.956, 1.261, 11.401], [7.062, 4.932, 13.889], [5.961, 2.565, 20.528], [4.625, 7.141, 12.588], [9.057, 4.156, 17.856], [10.229, 7.716, 19.265], [7.571, 9.484, 14.121]]}, "structure_after_r2SCAN": {"cell_angstrom": [10.5, 10.5, 30.0], "elements": "O O O Si O O O Si Si Si O O O O Si O O O O O O O O O O Si Si O O O Si Si O Si O O Si O O O Si Si Si O Si O O Si O O O O O O O O Si O Si O O Si Si O Si O Si Si O Si O O O Hf O O Hf O O Hf O O O Hf O O Hf Hf Hf O O Hf Hf O O O Hf Hf O O O O O O O Hf O Hf Hf Hf O O O O O O O Hf O O Hf O O Hf O Hf O O O Hf Hf O Hf O O O O O O O O Hf Hf O O Sn O Sr O Sr O Sn O Sn O O O O O O Sn O Sn O O Sn", "tags": "1001110110101101100000101001101011100010000010100111001000101100001101112212211111121222211122112122221221111212122211112211211111112121122221211111111111111111111111", "positions_angstrom": [[0.816, 4.88, 11.806], [8.244, 7.063, 5.436], [1.873, 1.411, 7.255], [2.929, 1.772, 13.066], [1.801, 2.907, 13.017], [2.382, 6.472, 10.464], [1.326, 9.439, 7.524], [7.716, 6.658, 11.218], [9.628, 2.516, 9.864], [7.905, 9.722, 8.731], [9.54, 8.686, 13.751], [9.821, 8.393, 6.714], [4.119, 5.034, 19.746], [2.625, 0.819, 11.806], [4.308, 3.884, 6.644], [0.737, 7.219, 12.603], [5.252, 3.602, 10.673], [9.495, 9.501, 9.061], [7.973, 9.884, 5.52], [5.726, 4.216, 5.921], [7.394, 2.097, 5.788], [3.8, 10.243, 7.749], [9.241, 6.658, 17.299], [7.485, 3.846, 7.837], [7.714, 6.025, 9.714], [7.238, 3.66, 6.224], [0.405, 1.994, 7.004], [0.604, 9.537, 11.711], [0.571, 9.45, 17.133], [1.698, 5.361, 7.991], [9.516, 3.911, 16.283], [2.68, 9.256, 8.372], [2.68, 3.696, 10.494], [2.197, 9.793, 11.482], [8.44, 1.597, 10.43], [7.784, 0.582, 7.85], [1.443, 4.853, 6.46], [3.001, 4.612, 5.95], [4.332, 2.527, 12.936], [8.394, 4.509, 5.446], [8.338, 4.94, 8.695], [3.43, 1.327, 7.645], [1.965, 6.646, 8.93], [0.536, 7.417, 8.987], [1.426, 3.433, 11.506], [4.382, 4.26, 8.248], [9.22, 4.065, 9.734], [0.031, 8.687, 8.117], [7.431, 8.528, 7.693], [2.474, 9.596, 9.925], [3.11, 6.029, 12.827], [6.114, 6.968, 11.328], [0.649, 3.451, 6.368], [0.347, 5.81, 5.657], [8.88, 7.852, 11.3], [4.195, 2.248, 6.557], [9.213, 5.822, 5.972], [9.158, 5.789, 7.599], [5.629, 2.721, 11.999], [9.852, 1.128, 6.124], [3.26, 8.944, 12.435], [10.1, 8.362, 12.277], [8.248, 0.815, 6.296], [3.086, 7.684, 8.311], [8.273, 8.459, 6.277], [10.147, 2.132, 8.4], [1.762, 6.172, 11.939], [4.031, 3.41, 9.621], [3.798, 1.894, 9.117], [7.445, 0.55, 11.173], [0.363, 2.414, 10.895], [6.78, 3.353, 12.903], [9.45, 1.0, 22.403], [5.526, 9.836, 23.103], [1.767, 4.481, 18.614], [4.253, 2.694, 24.301], [5.726, 6.157, 22.791], [3.59, 7.697, 18.9], [9.798, 7.775, 21.986], [2.47, 4.164, 20.594], [1.196, 2.54, 20.95], [7.406, 6.892, 21.734], [5.967, 0.146, 14.893], [3.146, 7.719, 24.047], [1.002, 9.893, 20.449], [1.358, 4.37, 22.608], [5.62, 2.624, 22.761], [8.08, 0.957, 23.939], [0.688, 6.366, 22.591], [5.82, 9.549, 20.888], [5.736, 8.736, 13.346], [4.941, 9.189, 19.156], [2.906, 4.372, 23.91], [3.707, 9.674, 24.496], [9.215, 3.887, 22.102], [4.006, 3.997, 17.239], [0.288, 2.568, 22.868], [7.315, 0.698, 20.259], [6.325, 8.105, 23.592], [7.174, 5.944, 24.288], [4.112, 4.277, 22.265], [6.64, 4.342, 22.384], [2.958, 0.881, 14.427], [9.04, 9.478, 23.901], [1.452, 8.314, 23.138], [10.594, 5.751, 18.653], [7.443, 7.841, 15.28], [1.586, 8.619, 18.702], [7.841, 3.871, 20.485], [8.301, 7.578, 23.462], [5.617, 9.209, 17.157], [9.449, 2.627, 24.42], [1.19, 5.85, 20.642], [1.775, 2.702, 24.473], [1.876, 6.128, 24.352], [1.43, 0.711, 22.932], [1.618, 6.826, 17.59], [8.522, 7.82, 20.241], [6.039, 2.309, 16.89], [8.396, 0.043, 15.756], [10.537, 9.807, 22.339], [4.18, 7.747, 22.389], [8.597, 9.706, 20.834], [5.574, 7.646, 15.831], [6.464, 10.514, 24.678], [7.517, 5.932, 17.922], [6.678, 4.338, 18.832], [8.606, 2.204, 20.026], [9.841, 2.317, 16.069], [3.477, 5.749, 18.085], [1.912, 1.101, 19.738], [8.072, 4.539, 15.622], [8.212, 4.27, 23.786], [5.751, 0.678, 18.846], [6.743, 0.895, 22.374], [8.743, 5.682, 19.761], [3.407, 2.458, 19.587], [6.974, 2.709, 24.269], [9.604, 6.003, 23.798], [4.13, 0.897, 22.425], [4.331, 5.985, 24.31], [5.172, 2.969, 18.591], [3.005, 1.093, 24.071], [5.55, 6.041, 14.199], [0.302, 4.73, 15.762], [4.253, 9.88, 14.161], [3.12, 10.136, 18.929], [1.947, 3.009, 16.469], [7.095, 9.865, 10.097], [0.167, 7.298, 15.554], [0.9, 1.459, 18.115], [6.658, 0.475, 16.891], [6.994, 7.613, 18.941], [9.853, 0.573, 17.164], [8.192, 5.76, 12.496], [8.214, 0.274, 18.271], [5.499, 6.244, 17.137], [3.753, 8.242, 15.126], [8.086, 0.01, 12.522], [6.026, 1.252, 11.479], [7.176, 4.946, 13.939], [6.119, 2.588, 20.626], [4.711, 7.154, 12.677], [9.291, 4.197, 17.868], [10.384, 7.738, 19.357], [7.71, 9.509, 14.177]]}, "run_times": ["melt and quench of 2 cells with the learned potential PET-MAD, 64 runs (166 atoms): 2,169 to 5,450 s each on 4 vCPUs (AMD EPYC, Intel Xeon).", "r²SCAN relaxation, 127 runs (166 atoms): 110 to 1,096 s each on 16 vCPUs (AMD EPYC, Intel Xeon).", "HSE06 single point, 4 runs (166 atoms): 696 to 1,161 s each on 16 vCPUs (Intel Xeon)."]}